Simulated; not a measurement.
{"formula": "Nb5W4Al", "space_group": "P4/mmm", "property": "optical response and colour of a metal", "method": {"name": "r²SCAN", "program": "dft", "known_error": "In our tests on 21 metals, its reflectance near 633 nm missed the measured one by 4 percentage points in the median, but by 19 to 28 in copper, TiN and AuAl₂, and in an earlier test by 38 in VN."}, "notes": ["The spectrum is that of independent particles, without local fields or spin–orbit coupling. The free electrons' damping isn't calculated, but taken as 0.1 eV. The transitions between bands are smeared by 0.1 eV, and their lifetimes, which would smooth peaks and dips, are left out.", "A reflectance is a flat surface's at normal incidence, and the colour is that of its mirror reflection in daylight. They and ε are means over polarisations. The film is free-standing and has that mean ε, and the sunlight is AM1.5G. The sphere is far smaller than the wavelength, and a value for a range is a mean over photon energy.", "The lowest plasmon is taken as the first energy at which ε₁ rises through zero with an ε₂ under 2, or under 5 if that zero is sharp. The strongest peak of energy loss can lie far higher. Over 8 eV ε₁ often grazes zero, so the plasmon can be many eV wide, and another zero could have counted. Its energy hasn't been tested against measurement."], "values": {"unscreened_plasma_energy_of_free_electrons_eV": 4.48, "least_unscreened_plasma_energy_over_polarisations_eV": 3.11, "polarisation_of_plasmon_and_onset": "across c", "lowest_plasmon_eV": 15.24, "interband_onset_eV": null, "reflectance_percent": {"450 nm": 56, "550 nm": 60, "633 nm": 62, "650 nm": 62}, "permittivity_at_633_nm": {"ε1": -3.9, "ε2": 29}, "interband_ε2": {"0.5 eV": 103, "0.75 eV": 78, "1 eV": 62, "1.25 eV": 41, "1.5 eV": 36, "2 eV": 28, "3 eV": 19, "5 eV": 22}, "plasmonic_quality_−ε1/ε2_at_633_nm": 0.13, "colour_CIELAB": {"L*": 82, "a*": 1, "b*": 3, "C*": 3}, "sunlight_absorbed_by_an_opaque_piece_percent": 36, "daylight_through_a_10_nm_film_percent": 17, "width_of_hyperbolic_range_eV": 0.0, "absorption_of_a_small_sphere_in_water_um2_per_um3": {"400 to 700 nm": 12, "700 to 1350 nm": 3.5}, "mean_interband_ε2_from_800_to_2500_nm": 61}, "structure": {"cell": {"a": 3.272, "c": 15.728}, "sites": [["Nb", "1a", 0, 0, 0], ["Nb", "2g", 0, 0, 0.2026], ["Nb", "2g", 0, 0, 0.4009], ["W", "2h", 0.5, 0.5, 0.1018], ["W", "2h", 0.5, 0.5, 0.3067], ["Al", "1d", 0.5, 0.5, 0.5]], "relaxed_in": "r²SCAN", "starting_structure": "a guess, made by putting other elements into a known structure and scaling its cell"}, "ground_state": {"method": "r²SCAN", "program": "dft", "energy_above_hull_meV_per_atom": 62, "magnetic_order": "none"}, "notes_on_the_results": {"notes": ["The free electrons' plasma energy is 4.48 eV (5.0 across c and 3.1 along c). The plasmon is given for light polarised across c, where the crystal conducts best. That polarisation's ε₁ first rises through zero at 1.31 eV, but with an ε₂ of 37 that is too damped to count as a plasmon. The lowest zero that is sharp, or has little loss, is the plasmon at 15.24 eV.", "Up to 8 eV, the mean ε₂ of the transitions between bands has a local peak of 22 at 5.0 eV. For light polarised across c, the ε₂ of the transitions between bands is already over 1 at 0.3 eV, the lowest energy that is looked at, so no onset is given. A clear window, in which it stays under 1 just above the plasmon, is looked for only where the plasmon lies under 5 eV.", "At 633 nm, depending on the polarisation, it reflects 63% across c and 60% along c, a contrast of 2 points by the unrounded values.", "The absorption of a small sphere of it in water has no strong, clear peak between 0.5 and 5 eV, but rises to 25 μm² per μm³ by 5 eV. The sphere's plasmon needs ε₁ near −3.5 and a small ε₂.", "From 0.3 eV, the lowest energy that is looked at, to 0.91 eV, ε₁ is negative for one polarisation and positive for another, and that is the widest of several such stretches. But to count as hyperbolic it has to be larger in size than ε₂ in both, and no such range is 0.05 eV wide. Within that stretch it comes nearest at 0.47 eV, where ε is −68 + 119i across c and 45 + 132i along c."]}, "run_times": {"this_property": ["r²SCAN single point with independent-particle optics (10 atoms, 507 k-points, 159 bands, k·p interpolation between the k-points): 2.6 min on 4 vCPUs (AMD EPYC)."]}}